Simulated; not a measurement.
{"formula": "PtS", "space_group": "P4_2/mmc", "property": "core-level binding energy in X-ray photoemission", "of": {"line": "Pt 4f7/2"}, "method": {"name": "HSE06 without the valence electrons' spin–orbit coupling, with a core electron taken out of one atom in a supercell of 32 atoms, and the valence electrons relaxed (ΔSCF)", "program": "dft", "known_error": "In our tests without moments, this calculation in HSE06 put 15 measured lines of elements past Ti too low by 0.4 to 2.8 eV, so only differences between one element's crystals should be set against measurements."}, "notes": ["The hole leaves the supercell charged. The DFT code adds 0.20 eV for its periodic images, with the electrons' permittivity of 11.0 to 16.4 that it gives in r²SCAN.", "Counted from the valence band's top, an energy tells as much of that top as of the atom's charge, and a spectrum that is counted from the Fermi level would lie higher.", "The energies are the calculation's own, with no measured line to set their scale. In the supercell, the DFT code's search for a lower state of the electrons was off. Satellites, vibrations and surfaces are left out."], "caution": "The crystal's structure or ground state is in some doubt; see the notes after the results.", "structure": {"cell": {"a": 3.495, "c": 6.112}, "sites": [["Pt", "2c", 0, 0.5, 0], ["S", "2e", 0, 0, 0.25]], "relaxed_in": "r²SCAN", "starting_structure": "a measured one from the Crystallography Open Database"}, "values": {"binding_energy_from_the_valence_band_top_eV": 70.33, "counted_from": "the valence band's top"}, "ground_state": {"method": "r²SCAN", "program": "dft", "energy_above_hull_meV_per_atom": 0, "magnetic_order": "none"}, "notes_on_the_results": {"notes": ["The same calculation in plain r²SCAN gives 71.72 eV. Part of that difference is the core's own, and alike in all of the element's crystals.", "The remaining notes are on the crystal's structure and ground state.", "Learned potentials relaxed some other structures of this formula and put them higher, and DFT didn't calculate them, so one may still be lower.", "At its size, the gap in r²SCAN is typically 20 to 40% too narrow, by our tests, and can be under half the real one."]}, "run_times": {"this_property": ["HSE06 single point (4 atoms, 128 k-points): 6 s on 16 vCPUs (AMD EPYC).", "r²SCAN DFPT permittivity and Born charges with their ground state (4 atoms, 392 k-points, 2,028-point k-mesh for the density and further k-points of its own for the field's response): 29 s on 4 vCPUs (AMD EPYC).", "pydefect, image-charge correction: 2 s on 4 vCPUs (Intel Xeon).", "HSE06 ΔSCF core-level binding energy from a ground state and a spin-polarised core-hole run (32 atoms, 16 k-points): 12 min on 16 vCPUs (AMD EPYC).", "r²SCAN single point (4 atoms, 128 k-points): 5 s on 4 vCPUs (AMD EPYC).", "r²SCAN ΔSCF core-level binding energy from a ground state and a spin-polarised core-hole run (32 atoms, 16 k-points): 22 s on 16 vCPUs (AMD EPYC).", "Together these used 3.3 vCPU-hours."]}}